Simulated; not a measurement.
{"formula": "CoNi", "space_group": "P-6m2", "property": "Bader charges", "method": {"name": "r²SCAN, with Bader's analysis of the density", "program": "our DFT code", "known_error": "In our tests on over 100 crystals, our DFT code's and VASP's mean charges of an element differed by 0.01 e in the median, and by about 0.3 e at most, in perchlorates, where our DFT code's match a calculation with all the electrons."}, "notes": ["A Bader charge is not an oxidation state: in a salt it's usually smaller, and in an alloy it also counts how the atoms share the space.", "Our own script averages the atoms' charges, and gives any maximum of the density on a bond between two like atoms of a non-metal or metalloid to those atoms.", "Electrons between the atoms, as in an electride, count as an atom's unless the density has a maximum there.", "The remaining notes are on the crystal's structure and ground state.", "r²SCAN puts the magnetic metals Cr, Fe and Co too low in energy beside many of their compounds, so one that has been made can seem unstable, most of all where that element is among its competing phases.", "r²SCAN can give a metal moments that are too large, or that the real one lacks, and can choose the wrong order."], "structure": {"cell": {"a": 2.462, "c": 4.032}, "sites": [["Co", "1a", 0, 0, 0], ["Ni", "1d", "1/3", "2/3", 0.5]], "relaxed_in": "r²SCAN", "starting_structure": "a calculated one from the Alexandria database"}, "values": {"mean_charges_e": {"Co": 0.1, "Ni": -0.1}, "mean_basin_volumes_Å3": {"Co": 10.5, "Ni": 10.7}}, "ground_state": {"method": "r²SCAN", "program": "our DFT code", "energy_above_hull_meV_per_atom": 31, "magnetic_order": "ferromagnetic"}, "notes_on_the_results": {"notes": ["The remaining notes are on the crystal's structure and ground state.", "The crystal lies 31 meV per atom above another structure of this formula, one from our own calculations in space group Pmma."]}, "run_times": {"this_property": ["Our DFT code, r²SCAN single point with Bader charges (2 atoms, 12,393 k-points, spin-polarised): 53 s on 4 vCPUs (AMD EPYC)."]}}